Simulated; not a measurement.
{"formula": "Ta5Mo2", "space_group": "C2/m", "property": "relaxed structure and formation energy", "method": {"name": "r²SCAN", "program": "dft", "known_error": "On alloys and other crystals with few anions or none in our tests, it missed measured formation enthalpies by 0.05 eV per atom and volumes by 1.5% on average. Its competing phases and elements may have used one too. Put on one zero, their energies agreed within 0.13 meV per atom in nine of ten, but about one magnetic run in fifty ended in another state."}, "notes": ["A learned potential took the relaxation's first steps, and DFT finished it. No distortion of lower symmetry was looked for, except any that an order of spins or orbitals brings, so the crystal may be unstable against one.", "The values with spin–orbit coupling rest on a further run, with no atom moved. All the others leave it out.", "The hull is built from a list of measured and predicted phases of these elements, in the same method. Most of those were relaxed by a learned potential and then loosely by DFT, which in a few left the potential's cell as it was.", "In our tests the cohesive energies of 22 transition metals missed by 0.4 eV per atom on average, and a compound carries its elements' errors in proportion.", "The states at the Fermi level are averaged over about 0.1 eV.", "A label such as Ta1 counts that element's sites, in the structure's order.", "The formation energy is relative to bcc Ta and bcc Mo.", "Our list of phases has no other structure of this formula, so none was compared."], "structure": {"cell": {"a": 10.327, "b": 3.24, "c": 7.311, "beta": 98.87}, "sites": [["Ta", "2a", 0, 0, 0], ["Ta", "4i", 0.1358, 0, 0.4326], ["Ta", "4i", 0.2756, 0, 0.8487], ["Mo", "4i", 0.4295, 0, 0.2822]], "relaxed_in": "r²SCAN", "before_relaxation": {"source": "a calculated one from the Alexandria database", "space_group": "C2/m", "cell": {"a": 10.393, "b": 3.252, "c": 7.326, "beta": 98.91}, "sites": [["Ta", "2a", 0, 0, 0], ["Ta", "4i", 0.1366, 0, 0.4321], ["Ta", "4i", 0.2768, 0, 0.8495], ["Mo", "4i", 0.4297, 0, 0.2824]]}}, "values": {"formation_energy_eV_per_atom": -0.141, "energy_above_hull_meV_per_atom": 0, "cohesive_energy_eV_per_atom": 7.43, "band_gap_eV": 0.0, "states_at_fermi_level_per_eV_per_atom": 0.8, "unenhanced_sommerfeld_coefficient_mJ_per_K2_per_mol_of_atoms": 1.9, "density_g_per_cm3": 15.07, "volume_Å3_per_atom": 17.26, "magnetic_order": "none", "formation_energy_with_spin_orbit_eV_per_atom": -0.147, "band_gap_with_spin_orbit_eV": 0.0, "states_at_fermi_level_with_spin_orbit_per_eV_per_atom": 0.82, "dimensions_of_bonding": 3, "is_polar": false, "nearest_neighbours_Å": {"Ta–Mo": 2.72}, "neighbours": {"Ta1": "4 Mo at 2.81 Å and 10 Ta at 2.90 to 3.26 Å", "Ta2": "5 Mo (2 at 2.77, 2 at 2.80 and 1 at 3.38 Å) and 9 Ta at 2.88 to 3.26 Å", "Ta3": "4 Mo (2 at 2.72, 1 at 3.32 and 1 at 3.33 Å) and 10 Ta at 2.86 to 3.24 Å", "Mo": "11 Ta (8 at 2.72 to 2.81 and 3 at 3.32 to 3.38 Å) and 3 Mo (2 at 3.24 and 1 at 3.29 Å)"}, "lowest_mixture_of_other_formulas": [{"formula": "Ta2Mo", "space_group": "I4/mmm", "share_of_atoms": 0.643, "formation_energy_eV_per_atom": -0.158, "structure_is_from": "Alexandria"}, {"formula": "Ta4Mo", "space_group": "I4/m", "share_of_atoms": 0.357, "formation_energy_eV_per_atom": -0.101, "structure_is_from": "Alexandria"}], "energy_above_that_mixture_meV_per_atom": -3}, "notes_on_the_results": {"notes": ["The relaxed crystal is itself among the listed phases, one from Alexandria.", "No lower state came from starting with parallel or opposed spins."]}, "run_times": {"relaxation_and_ground_state": ["The learned potential PET-MAD, first guess at the structure, which DFT may not use (7 atoms): 14 s on 4 vCPUs (AMD EPYC).", "r²SCAN single point, 9 runs (7 atoms): from 10 s (96 k-points, spin-polarised) to 28 s (324 k-points, spin-polarised, light settings) on 4 vCPUs (AMD EPYC), summing to 2.6 min.", "r²SCAN single point, 3 runs: from 11 s (7 atoms, 768 k-points) to 26 s (14 atoms, 192 k-points, spin-polarised, light settings) on 16 vCPUs (AMD EPYC), summing to 54 s.", "r²SCAN relaxation, 2 runs (7 atoms): 11 s (400 k-points, 6 steps) and 15 s (768 k-points, 5 steps) on 16 vCPUs (AMD EPYC).", "r²SCAN single point with band energies (7 atoms, 384 k-points, bands at 482 k-points): 9 s on 16 vCPUs (Intel Xeon).", "r²SCAN single point with density of states (7 atoms, 162 k-points, 1,296-point k-mesh for the density of states): 7 s on 16 vCPUs (AMD EPYC).", "r²SCAN+SOC single point with density of states (7 atoms, 162 k-points, 1,296-point k-mesh for the density of states): 20 s on 16 vCPUs (AMD EPYC).", "Together these used 42 vCPU-minutes."]}}